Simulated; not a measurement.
{"formula": "Cs2NpB2O7", "space_group": "C2/c", "property": "magnetic ordering temperature, exchange couplings and magnons", "method": {"name": "r²SCAN+U (U = 1 eV on Np) fit to collinear orders' energies, with a classical Monte Carlo", "program": "The DFT code and UppASD 6.0.2", "known_error": "Our tests had too few crystals with such spins to give its error."}, "notes": ["These values belong to the calculated collinear order, which may well not be the real one, and another order would have others.", "The couplings are from the energies of collinear orders, with the relaxed crystal held. 14 runs were made, in cells of up to 48 atoms. The k-meshes have 12 to 25 points.", "The Curie–Weiss temperature is much rougher than an ordering temperature, and can have the wrong sign where couplings compete.", "With the same couplings, quantum spins S would have mean-field and Curie–Weiss temperatures (S + 1)/S times as large as these classical ones.", "With a U the couplings and magnons may still be too strong. Classical spins order too low, which can hide that in the temperature.", "The remaining notes are on the crystal's structure and ground state.", "The ground state's moments on neptunium are the spins alone, without the orbital moments that spin–orbit coupling brings. The real moments on neptunium, and their order, may be quite different, or they may vanish.", "With spin–orbit coupling a gap in r²SCAN+U is usually too narrow, so it needn't be nearer the real one than the gap without.", "r²SCAN+U can choose the wrong magnetic order, or give one to a crystal that really has none."], "caution": "Some of these results are doubtful; see the notes after them.", "structure": {"cell": {"a": 13.181, "b": 5.322, "c": 13.336, "beta": 117.12}, "sites": [["Cs", "8f", 0.1022, 0.2187, 0.6504], ["Np", "4c", 0.25, 0.25, 0], ["B", "8f", 0.087, 0.2578, 0.3527], ["O", "4e", 0, 0.171, 0.25], ["O", "8f", 0.119, 0.4979, 0.8674], ["O", "8f", 0.1338, 0.0772, 0.4336], ["O", "8f", 0.1893, 0.3057, 0.0961]], "relaxed_in": "r²SCAN+U (U = 1 eV on Np)", "starting_structure": "a guess, made by putting other elements into another crystal's structure, and relaxing or resizing it with learned potentials"}, "values": {"curie_temperature_K": null}, "ground_state": {"method": "r²SCAN+U", "program": "dft", "energy_above_hull_meV_per_atom": 0, "magnetic_order": "ferromagnetic", "kind_of_order_is_decided_in_this_method": false}, "notes_on_the_results": {"notes": ["Because of the f moments of Np, none of the figures below is given as a value.", "They are fitted to E = −Σ J e·e over pairs of unit vectors, so a positive J favours parallel spins. There are 6 couplings, out to 8.7 Å, which take in those of longer bonds. The fit misses the energies by 0.00 meV per spin, where those energies span 0.11 meV per spin. The spins are Np 1.0 μB, by the orders' net moments. Spin–orbit coupling is left out, and the functional describes the f moments of Np badly, so what follows may be far from the truth.", "The chief couplings in meV, each with the first atom's number of such neighbours: Np–Np +0.05 (2 at 5.32 Å), +0.01 (2 at 6.92 Å), 0.00 (4 at 7.11 Å), 0.00 (4 at 7.18 Å), 0.00 (4 at 8.73 Å).", "All of one atom's couplings add up to: Np +0.12 meV.", "Cooled in UppASD, the model ends in another collinear order, under 0.01 meV per spin below this order. That gain is 3.0% of the cooled state's energy. In that state the Np–Np pairs at 7.11 Å that are parallel in this order have a mean cosine of −1.00, and the Np–Np pairs at 7.18 Å that are parallel in this order have a mean cosine of −1.00.", "In a classical Monte Carlo (UppASD) the cooled state orders at 0.20 K, against 0.47 K in mean field. That state isn't the collinear order that was calculated. The Curie–Weiss temperature is +0.45 K for these classical spins.", "The remaining notes are on the crystal's structure and ground state.", "The magnetic order is undecided, since the lowest states are too close to rank with confidence.", "The gap depends on the order: in r²SCAN+U and on the same k-points, another state, with opposed spins and no net moment, has a gap that is 0.06 eV wider."]}, "run_times": {"this_property": ["r²SCAN+U single point, 13 runs (spin-polarised): from 28 s (24 atoms, 25 k-points) to 1.8 min (48 atoms, 15 k-points) on 16 vCPUs (Intel Xeon), summing to 13 min.", "r²SCAN+U single point (24 atoms, 25 k-points, spin-polarised): 1.7 min on 4 vCPUs (Intel Xeon).", "UppASD, classical Heisenberg Monte Carlo temperature scan with the model's ground state (2 spins and 16 couplings per cell, supercells of some thousands of spins): 23 s on 16 vCPUs (AMD EPYC).", "Together these used 3.8 vCPU-hours."]}}